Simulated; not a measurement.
{"material": "amorphous La₅₃Hf₂₃Zr₁₇Si₇ oxide", "nominal_atomic_percent": {"Hf": 8.41, "La": 19.38, "O": 63.44, "Si": 2.56, "Zr": 6.22}, "how_its_cells_were_made": "The learned potential PET-MAD-S 1.6 cooled 6 melts of about 103 atoms (starting temperature 3600 to 4400 K) at 80 to 97 K/ps, with its pressure corrected to DFT's, to 45% of their starting temperature, and then to 300 K in a few ps. VASP, in r²SCAN+rVV10 without spin, then relaxed each glass's atoms and volume at 0 K. Springs kept the hot anions from pairing. So fast a quench leaves more disorder than a real glass has, and the composition may really crystallise or unmix.", "cell": "Number 4 of 6. One cell's values scatter about the glass's.", "atoms_in_the_cell": {"Hf": 8, "La": 20, "O": 64, "Si": 3, "Zr": 6}, "structure": {"method": "A learned potential's quench, last relaxed in r²SCAN+rVV10 by our DFT code.", "cubic_cell_side_angstrom": 11.494, "positions_angstrom": {"Hf": [[9.06, 4.46, 6.64], [3.32, 2.48, 8.9], [2.61, 5.38, 7.29], [5.9, 5.59, 5.22], [3.78, 0.39, 6.54], [11.42, 7.36, 8.0], [4.8, 8.39, 6.6], [4.98, 1.39, 0.94]], "La": [[10.69, 2.34, 3.19], [4.91, 10.47, 9.48], [0.16, 5.77, 4.74], [3.81, 7.48, 3.25], [2.13, 10.0, 1.2], [8.23, 9.34, 8.76], [3.51, 3.12, 4.3], [7.85, 0.05, 0.37], [4.35, 5.25, 0.74], [1.12, 9.44, 5.29], [8.97, 1.42, 8.49], [8.44, 7.78, 5.44], [1.01, 10.76, 9.0], [5.68, 10.41, 3.68], [10.09, 9.44, 2.5], [8.77, 5.41, 2.43], [0.22, 3.89, 9.99], [7.18, 2.07, 4.25], [0.61, 2.2, 6.53], [5.88, 6.35, 8.98]], "O": [[6.87, 2.31, 0.33], [2.11, 2.57, 10.52], [0.5, 8.28, 9.85], [3.0, 2.24, 6.58], [11.38, 1.21, 8.39], [2.84, 9.6, 10.41], [7.46, 9.61, 2.04], [9.61, 7.38, 9.05], [2.0, 4.51, 5.61], [1.35, 6.96, 6.49], [3.5, 8.92, 5.14], [2.56, 7.3, 0.65], [0.41, 11.26, 11.33], [4.8, 2.61, 10.51], [4.59, 0.82, 4.76], [10.29, 0.87, 5.17], [10.03, 0.34, 1.68], [1.54, 2.49, 3.16], [11.42, 9.19, 7.39], [7.16, 3.01, 9.21], [1.74, 3.69, 8.21], [11.4, 8.08, 1.11], [1.98, 4.6, 0.85], [4.05, 3.07, 1.82], [4.68, 5.27, 3.68], [4.39, 4.17, 8.14], [3.05, 0.76, 1.08], [3.06, 0.45, 8.73], [5.06, 10.33, 6.99], [6.31, 4.8, 10.92], [8.96, 10.94, 7.07], [6.38, 8.43, 10.26], [9.01, 9.34, 11.17], [1.56, 6.84, 3.23], [0.75, 10.03, 3.11], [9.89, 9.7, 4.93], [3.93, 6.09, 10.15], [1.45, 6.15, 8.88], [1.84, 11.28, 6.39], [5.71, 7.02, 1.57], [3.92, 8.14, 8.42], [8.55, 6.92, 0.63], [7.96, 2.65, 6.56], [5.97, 7.69, 4.84], [7.86, 5.45, 4.72], [10.05, 3.78, 8.18], [4.4, 6.25, 6.54], [7.86, 11.33, 4.68], [5.5, 11.2, 0.05], [4.11, 9.55, 2.36], [10.03, 6.36, 6.58], [11.04, 5.76, 11.29], [0.01, 2.29, 0.78], [9.7, 1.24, 10.73], [6.15, 0.87, 2.46], [10.44, 3.77, 5.33], [11.05, 4.91, 2.56], [7.03, 5.13, 7.17], [7.46, 11.31, 9.54], [5.15, 1.48, 7.83], [9.69, 7.27, 3.61], [5.63, 3.53, 5.42], [6.74, 8.08, 7.39], [8.58, 3.12, 2.86]], "Si": [[6.36, 3.21, 10.59], [9.28, 11.12, 5.49], [10.83, 0.86, 0.33]], "Zr": [[10.21, 7.65, 10.99], [2.08, 2.54, 1.16], [2.58, 7.6, 10.08], [7.01, 8.2, 0.68], [6.08, 3.17, 7.41], [0.83, 6.19, 1.43]]}}, "density": {"method": "The volume that VASP's r²SCAN+rVV10 gave after the learned potential's quench.", "known_error": "It was 4% from the measured density (root mean square) in 45 oxide glasses and dense films.", "g_per_cm3": 6.41}, "thermal_conductivity": {"method": "Calculated by the harmonic theory of Allen and Feldman, in r²SCAN+rVV10 without spin, by our plane-wave PAW DFT code. That relaxed the cell's atoms again at its volume, to 0.003 eV/Å, and found its force constants by perturbation theory, at 500 eV and Γ. They were interpolated to 4×4×4 wavevectors, with the long-ranged forces of the Born charges. A mode's diffusivity sums its couplings to the others by the heat flux, and we gave that sum's delta function a Gaussian's standard deviation of 0.94 meV, which is four spacings of the lower half of the modes. The modes have Bose–Einstein statistics, and the structure is frozen at every temperature. Anharmonicity, the long free paths of sound waves, any electrons' heat and a film's interfaces are left out.", "known_error": "It usually reads low, and it failed its check on films. For about 55 bulk oxide glasses at room temperature, it gave a median 0.8 of the measured value, and 0.65 to 1.1 for eight in ten. About a quarter of those were measured as diffusivities, which we multiplied by our own heat capacities. For 19 oxide and nitride films the median was 0.8 too, but that range was 0.5 to 1.6, and it predicted the changes between one laboratory's films no better than assuming none. In–Zn and In–Ga–Zn oxides read 0.45 to 0.75, and no oxide of Hf or Zr could be checked. Other temperatures are nearly unchecked, and the cold values can be much lower still, as Si₃N₄'s was at 100 K.", "at_300_k_w_per_m_k": 0.697, "along_x_y_and_z_at_300_k_w_per_m_k": [0.691, 0.662, 0.737], "by_temperature_w_per_m_k": {"100 K": 0.383, "150 K": 0.509, "200 K": 0.597, "250 K": 0.656, "300 K": 0.697, "400 K": 0.745, "500 K": 0.771, "600 K": 0.787}}, "dielectric_response": {"method": "Perturbation theory in r²SCAN+rVV10 by our DFT code, on a shifted 2×2×2 mesh, with the ions' part from the harmonic modes at Γ. One soft mode can dominate that part in a cell.", "known_error": "These weren't themselves checked against measurements. In 356 oxide cells both constants were a median 2% above those of a method in VASP, whose static constant erred by about 25% against measured oxides. That one was 1.6 to 1.8 times too high for five of nine films with much La or Zr, and only 0.4 to 0.6 of the four highest measured constants, those of Nb₂O₅, SrTa₂O₆, LaLuO₃ and a bismuth borate.", "electronic_dielectric_constant": 4.05, "static_dielectric_constant": 18.9, "mean_born_charges_e": {"Hf": 4.65, "La": 4.14, "O": -2.49, "Si": 3.31, "Zr": 4.86}}, "run_times": ["r²SCAN+rVV10 relaxation, perturbation theory with a field and Allen–Feldman sums in our DFT code (101 atoms): 813 s on 16 vCPUs (AMD EPYC)."]}